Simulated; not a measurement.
{"formula": "Ba2Al2S5", "space_group": "C2/c", "property": "electric field gradients and quadrupole couplings", "method": {"name": "r²SCAN+rVV10", "program": "dft", "known_error": "In our tests on 74 crystals, 83 quadrupole couplings of various elements lay typically 10% from the measured ones, and within 25% four times in five, though small ones can be far off."}, "notes": ["The gradients are for atoms at rest. Vzz is the tensor's principal value of largest size. A coupling is the size of eQVzz/h, for the isotope's tabulated quadrupole moment Q (Stone, IAEA, INDC(NDS)-0833, 2021). A site's number counts its element's sites in the structure's order.", "The remaining notes are on the crystal's structure and ground state.", "The gap in r²SCAN+rVV10 is typically 20 to 30% too narrow, by our tests."], "caution": "Some of these results are doubtful; see the notes after them.", "values": {"sites": {"Ba1": {"Vzz_1e21_V_per_m2": -10.3, "asymmetry": 0.47, "isotope": "137Ba", "quadrupole_coupling_size_MHz": 59.0, "highest_NQR_line_MHz": 30.5}, "Ba2": {"Vzz_1e21_V_per_m2": 7.31, "asymmetry": 0.86, "isotope": "137Ba", "quadrupole_coupling_size_MHz": 41.7, "highest_NQR_line_MHz": 23.3}, "Al1": {"Vzz_1e21_V_per_m2": 1.21, "asymmetry": 0.65, "Vzz_axis": "at 86° to its shortest bond (to S)", "isotope": "27Al", "quadrupole_coupling_size_MHz": 4.28, "highest_NQR_line_MHz": 1.2}, "Al2": {"Vzz_1e21_V_per_m2": -0.92, "asymmetry": 0.44, "Vzz_axis": "towards a neighbouring S", "isotope": "27Al", "quadrupole_coupling_size_MHz": 3.26, "highest_NQR_line_MHz": 0.946}, "S1": {"Vzz_1e21_V_per_m2": -8.13, "asymmetry": 0.5, "isotope": "33S", "quadrupole_coupling_size_MHz": 13.6, "highest_NQR_line_MHz": 7.1}, "S2": {"Vzz_1e21_V_per_m2": -5.74, "asymmetry": 0.46, "isotope": "33S", "quadrupole_coupling_size_MHz": 9.64, "highest_NQR_line_MHz": 4.99}, "S3": {"Vzz_1e21_V_per_m2": -4.61, "asymmetry": 0.83, "isotope": "33S", "quadrupole_coupling_size_MHz": 7.73, "highest_NQR_line_MHz": 4.29}, "S4": {"Vzz_1e21_V_per_m2": 3.53, "asymmetry": 0.93, "isotope": "33S", "quadrupole_coupling_size_MHz": 5.92, "highest_NQR_line_MHz": 3.36}, "S5": {"Vzz_1e21_V_per_m2": -6.65, "asymmetry": 0.4, "isotope": "33S", "quadrupole_coupling_size_MHz": 11.2, "highest_NQR_line_MHz": 5.73}, "S6": {"Vzz_1e21_V_per_m2": 5.8, "asymmetry": 0.34, "isotope": "33S", "quadrupole_coupling_size_MHz": 9.73, "highest_NQR_line_MHz": 4.96}}}, "structure": {"cell": {"a": 15.099, "b": 14.774, "c": 8.605, "beta": 106.38}, "sites": [["Ba", "8f", 0.1429, 0.0748, 0.1146], ["Ba", "8f", 0.1512, 0.3659, 0.3857], ["Al", "8f", 0.0725, 0.1988, 0.6222], ["Al", "8f", 0.1069, 0.3775, 0.9125], ["S", "4e", 0, 0.5307, 0.25], ["S", "4e", 0, 0.8989, 0.25], ["S", "8f", 0.0408, 0.2803, 0.0496], ["S", "8f", 0.1315, 0.1233, 0.4579], ["S", "8f", 0.1811, 0.2916, 0.768], ["S", "8f", 0.2135, 0.4559, 0.0902]], "relaxed_in": "r²SCAN+rVV10", "starting_structure": "a guess, made by putting other elements into another crystal's structure, and relaxing or resizing it with learned potentials"}, "ground_state": {"method": "r²SCAN+rVV10", "program": "dft", "energy_above_hull_meV_per_atom": 0, "magnetic_order": "none"}, "notes_on_the_results": {"notes": ["By Löwdin's projections, Al1's p orbital along the axis of Vzz holds 0.55 electrons, and the two across it 0.57 each on average; Al2's p orbital along the axis of Vzz holds 0.54 electrons, and the two across it 0.55 each on average. These counts move charge from anions to cations, so they compare only between sites with like neighbours, and to about 0.03 electron. In our tests an imbalance of under 0.2 electron followed the gradient poorly.", "Where the asymmetry is near 1, Vzz's sign and axis say little."]}, "run_times": {"this_property": ["r²SCAN+rVV10 single point with electric field gradients (36 atoms, 48 k-points): 25 s on 16 vCPUs (AMD EPYC).", "r²SCAN+rVV10 single point (36 atoms, 48 k-points): 35 s on 16 vCPUs (AMD EPYC).", "Together these used 16 vCPU-minutes."]}}